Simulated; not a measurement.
{"formula": "BaCa6O(PO4)4", "space_group": "R-3m", "property": "Seebeck coefficient against doping and temperature", "of": {"carriers": "electrons"}, "method": {"name": "Boltzmann equation at a constant relaxation time, on HSE06's bands with spin–orbit coupling, as our own script fitted them to its levels and r²SCAN's", "program": "The DFT code and BoltzTraP2 26.3.1", "known_error": "In our only tests with gaps over 1 eV in r²SCAN, on three oxides and TiCoSb, whose gaps reach 2.2 eV, it fell short of all 14 measured coefficients, typically by a third. Our checks add no k-points between the lines that a note describes, so a value can occasionally be off by several times what they show, above all where many bands cross near an edge, as in a supercell."}, "notes": ["Each mass is that of one parabolic band with as many electrons and the same conductivity or Seebeck coefficient.", "The values without an axis are for grains of all orientations side by side.", "While one sign of carrier conducts, the coefficient depends on how the relaxation time changes with energy, and not on its length. The second set of values has scattering in proportion to the density of states, which in doped crystals missed measurements by more, nearly always falling short, and sometimes had the wrong sign.", "The highest power factor is sought among the dopings of 10¹⁷ to 10²¹ per cm³ that give the coefficient the carriers' own sign, and leave the Fermi level within 0.5 eV of the gap.", "Doping only moves the Fermi level in the static crystal's bands, which is crude at 10²¹ per cm³. Phonon drag and polarons are left out, and whether the crystal can be so doped or so heated isn't calculated.", "The remaining notes are on the crystal's structure and ground state.", "A measured crystal that otherwise matches it is reported with a distortion to a lower symmetry, which the calculated one lacks.", "The gap in r²SCAN is typically 20 to 30% too narrow, by our tests."], "structure": {"cell": {"a": 7.094, "c": 25.054}, "sites": [["Ba", "3a", 0, 0, 0], ["Ca", "18h", 0.1553, 0.8447, 0.4361], ["P", "6c", 0, 0, 0.1334], ["P", "6c", 0, 0, 0.317], ["O", "3b", 0, 0, 0.5], ["O", "6c", 0, 0, 0.1951], ["O", "6c", 0, 0, 0.3792], ["O", "18h", 0.1174, 0.8826, 0.7048], ["O", "18h", 0.1187, 0.8813, 0.1146]], "relaxed_in": "r²SCAN", "starting_structure": "a measured one from the Crystallography Open Database"}, "values": {"net_doping_per_cm3": [1e+18, 1e+19, 1e+20, 1e+21], "seebeck_coefficient_microvolt_per_K": {"300 K": [-421, -230, -78, -16], "600 K": [-513, -316, -139, -30], "900 K": [-566, -369, -182, -43]}, "seebeck_coefficient_with_scattering_by_density_of_states_microvolt_per_K": {"300 K": [-374, -185, -48, 10], "600 K": [-461, -266, -93, 11], "900 K": [-510, -314, -129, 7]}, "seebeck_coefficient_by_axis_microvolt_per_K": {"a": {"300 K": [-422, -230, -78, -21], "600 K": [-513, -317, -140, -40], "900 K": [-568, -371, -185, -54]}, "c": {"300 K": [-421, -229, -78, -4], "600 K": [-512, -316, -137, -9], "900 K": [-562, -365, -177, -16]}}, "conductivity_over_relaxation_time_1e18_per_ohm_m_s": {"300 K": [0.048, 0.47, 4.4, 28], "600 K": [0.045, 0.44, 4.2, 27], "900 K": [0.042, 0.41, 3.9, 25]}, "conductivity_over_relaxation_time_by_axis_1e18_per_ohm_m_s": {"a": {"300 K": [0.046, 0.46, 4.3, 29], "600 K": [0.043, 0.43, 4.1, 28], "900 K": [0.04, 0.4, 3.8, 27]}, "c": {"300 K": [0.051, 0.5, 4.7, 26], "600 K": [0.048, 0.47, 4.4, 24], "900 K": [0.044, 0.43, 4.1, 22]}}, "fermi_level_above_the_conduction_band_bottom_eV": {"300 K": [-0.06, 0.0, 0.13, 0.5], "600 K": [-0.18, -0.06, 0.11, 0.48], "900 K": [-0.32, -0.14, 0.07, 0.47]}, "conductivity_mass_in_electron_masses": {"300 K": [0.59, 0.6, 0.64, 1.0], "600 K": [0.63, 0.63, 0.67, 1.1], "900 K": [0.68, 0.68, 0.72, 1.1]}, "seebeck_mass_in_electron_masses": {"300 K": [0.57, 0.57, 0.58, 0.51], "600 K": [0.58, 0.58, 0.59, 0.5], "900 K": [0.59, 0.59, 0.59, 0.49]}, "highest_power_factor_over_relaxation_time_1e10_W_per_m_K2_s": {"300 K": 3.1, "600 K": 8.1, "900 K": 13}, "doping_at_that_power_factor_per_cm3": {"300 K": 4e+19, "600 K": 1e+20, "900 K": 2e+20}, "seebeck_coefficient_at_that_power_factor_microvolt_per_K": {"300 K": -132, "600 K": -141, "900 K": -152}, "gap_of_these_bands_eV": 6.06}, "ground_state": {"method": "r²SCAN", "program": "dft", "energy_above_hull_meV_per_atom": 0, "magnetic_order": "none"}, "notes_on_the_results": {"notes": ["The bands are r²SCAN's, corrected by a fit to HSE06's own levels at 36 k-points. Near the edges the fit misses a point that is left out of it by about 1 meV, on average.", "The bands have a gap of 6.06 eV, against a gap of 4.99 eV in r²SCAN with spin–orbit coupling.", "Within 0.3 eV of their bottom, the conduction bands have minima at Γ (one valley).", "The sums count the calculated bands' states within 1.2 eV of the band edges, with BoltzTraP2's limit on the Fermi function's argument (fd._FD_XMAX) set to 60. For the second set, our script finds the mean squared velocity at each energy in bins of 0.005 meV, on up to eight randomly shifted k-meshes.", "BoltzTraP2 interpolated the bands from 371 k-points that symmetry leaves distinct, and misses further points near the edges by about 1 meV. The crystal's lattice planes lie up to 8.4 Å apart, so each k-point near a band edge was put on a line of 16 across the zone, at right angles to those planes. As a check, the sums were repeated with lines of half as many, and with a Fourier series that is smoother from one line to the next, each time with other random shifts. That changes the given tables of Seebeck coefficients and conductivities by 1% or less, with a coefficient's size taken as at least 86 μV/K and at most 500.", "The remaining notes are on the crystal's structure and ground state.", "The crystal's relaxation began in space group C2/m with 28 atoms in the primitive cell, and ended within 0.03 Å of the higher symmetry of space group R-3m."]}, "run_times": {"this_property": ["r²SCAN+SOC single point with band energies, 7 runs (28 atoms, 30 k-points): from 19 s (bands at 7 k-points) to 51 s (bands at 43 k-points) on 16 vCPUs (AMD EPYC), summing to 4.0 min.", "Gaussian-process model of a hybrid's correction to the bands, 3 runs: 1 to 2 s each on 4 vCPUs (Intel Xeon), summing to 5 s.", "HSE06+SOC single point with band energies, 4 runs (28 atoms, 12 k-points, light settings): from 96 s (bands at 6 k-points) to 1.9 min (bands at 9 k-points) on 32 vCPUs (AMD EPYC), summing to 7.2 min.", "r²SCAN+SOC single point with band energies, 4 runs (28 atoms, 30 k-points, bands at 65 k-points): 2.4 to 9.2 min each on 16 vCPUs (Intel Xeon), summing to 18 min.", "BoltzTraP2, band interpolation and Boltzmann transport, 3 runs (28 atoms, 9 bands): from 16 s to 17 s (both of those: 371 irreducible k-points) on 4 vCPUs (AMD EPYC), summing to 49 s.", "BoltzTraP2, band interpolation and search for valleys (28 atoms, 9 bands, 117 irreducible k-points): 3 s on 4 vCPUs (AMD EPYC).", "Together these used 9.8 vCPU-hours."]}}